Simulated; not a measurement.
{"formula": "C5H12ClNO", "space_group": "P2_1/c", "property": "orbital make-up of the electronic states", "method": {"name": "r²SCAN+rVV10, with Löwdin's projections of the states", "program": "our DFT code", "known_error": "In our tests on 61 crystals, our DFT code and VASP agreed within 0.05 eV on a centre and 1 point on a share nine times in ten, but another choice of orbitals often changes a share by 10 to 60% of itself, and typically moves a centre by 0.1 eV, or by 0.3 for an early metal's d and 0.7 for a metal's p."}, "notes": ["Our DFT code projects the states on free atoms' orbitals, made orthogonal by Löwdin's method, and our own script averages over energy, so counts and shares are approximate.", "A shell's centre is the mean energy of the middle 80% of its filled states, over all its element's atoms, and its marks are the means around their 10% and 90% points. Its count includes its share of the bonds, so a formally empty shell has one too.", "What a shell has below the lowest energy that is counted, as in the 2s bands of N, O and F, is left out, so its count can be short.", "Energies are from the valence-band top, and states are counted down to −12 eV. A shell may have gaps between its marks, so its centre is a mean and needn't be a level. Weight in a distant band can pull a mark far out, and the centre too.", "The shares of the highest filled and the lowest empty state are means over any states that are degenerate with them. Those within 0.3 eV can differ, since a flatter band nearby can outweigh that state.", "The rest of the states lies in shells that aren't named, such as most elements' outer s, or in no orbital, as between the atoms.", "The remaining notes are on the crystal's structure and ground state.", "In a crystal of molecules, the gap in r²SCAN+rVV10 was typically 35 to 45% narrower than by G₀W₀ in our tests."], "values": {"filled_shells": {"C 2p": {"electrons_per_atom": 2.9, "centre_eV": -3.97, "lower_mark_eV": -8.1, "upper_mark_eV": -1.5}, "H 1s": {"electrons_per_atom": 0.6, "centre_eV": -4.84, "lower_mark_eV": -8.8, "upper_mark_eV": -1.5}, "O 2p": {"electrons_per_atom": 4.8, "centre_eV": -3.25, "lower_mark_eV": -7.6, "upper_mark_eV": -0.2}, "N 2p": {"electrons_per_atom": 3.9, "centre_eV": -7.02, "lower_mark_eV": -8.7, "upper_mark_eV": -3.3}, "Cl 3p": {"electrons_per_atom": 5.7, "centre_eV": -0.53, "lower_mark_eV": -1.4, "upper_mark_eV": -0.2}}, "shares_within_0.3_eV_of_the_valence_band_top_percent": {"Cl 3p": 56, "O 2p": 25, "C 2p": 11, "H 1s": 5, "N 2p": 2, "the rest": 1}, "shares_within_0.3_eV_of_the_conduction_band_bottom_percent": {"H 1s": 45, "C 2p": 17, "N 2p": 1, "O 2p": 1, "Cl 3p": 1, "the rest": 35}, "shares_of_the_highest_filled_state_percent": {"Cl 3p": 60, "O 2p": 20, "C 2p": 12, "H 1s": 5, "N 2p": 2, "the rest": 1}, "shares_of_the_lowest_empty_state_percent": {"H 1s": 41, "C 2p": 16, "O 2p": 1, "N 2p": 1, "Cl 3p": 1, "the rest": 39}}, "structure": {"cell": {"a": 9.884, "b": 8.677, "c": 7.524, "beta": 96.67}, "sites": [["C", "4e", 0.0586, 0.0488, 0.2771], ["C", "4e", 0.1444, 0.6009, 0.7905], ["C", "4e", 0.1488, 0.168, 0.3836], ["C", "4e", 0.29, 0.1249, 0.337], ["C", "4e", 0.2903, 0.5494, 0.8582], ["H", "4e", 0.0408, 0.5348, 0.1756], ["H", "4e", 0.0394, 0.085, 0.1372], ["H", "4e", 0.108, 0.6841, 0.8827], ["H", "4e", 0.1226, 0.2126, 0.8499], ["H", "4e", 0.1416, 0.6585, 0.661], ["H", "4e", 0.1473, 0.1524, 0.528], ["H", "4e", 0.2964, 0.1539, 0.1959], ["H", "4e", 0.3165, 0.5764, 0.9999], ["H", "4e", 0.3783, 0.5984, 0.625], ["H", "4e", 0.3883, 0.7438, 0.7764], ["H", "4e", 0.391, 0.1973, 0.9338], ["H", "4e", 0.4911, 0.5925, 0.8096], ["O", "4e", 0.402, 0.1908, 0.4459], ["N", "4e", 0.3942, 0.6253, 0.7605], ["Cl", "4e", 0.3253, 0.5332, 0.3536]], "relaxed_in": "r²SCAN+rVV10", "starting_structure": "a measured one from the Crystallography Open Database"}, "ground_state": {"method": "r²SCAN+rVV10", "program": "our DFT code", "energy_above_hull_meV_per_atom": 95, "magnetic_order": "none"}, "run_times": {"this_property": ["Our DFT code, r²SCAN+rVV10 single point with density of states (80 atoms, 36 k-points, 336-point k-mesh for the density of states): 3.0 min on 16 vCPUs (Intel Xeon)."]}}